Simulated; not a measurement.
{"formula": "Pd14AgSe", "space_group": "Amm2", "property": "plasma frequency and Fermi velocity", "method": {"name": "r²SCAN", "program": "The DFT code and BoltzTraP2 26.3.1", "known_error": "In our tests on 28 metals, its plasma frequencies missed the measured ones by 13% in the median and were mostly too high, most of all in the magnets Fe and FeSn, at 1.7 and 2.6 times the measured."}, "notes": ["BoltzTraP2 interpolated the bands from 2685 irreducible k-points. The sums over the Fermi surface are at 300 K, without spin–orbit coupling. The plasma frequency is Drude's, unscreened. All electrons are taken to have one mean free path λ, which isn't calculated. Correlations that make electrons heavier are left out.", "These are the figures of the magnetic order that is given, and can change much with that order."], "caution": "The crystal's structure or ground state is in some doubt; see the notes after the results.", "values": {"plasma_frequency_eV": 2.82, "rms_fermi_velocity_1e5_m_per_s": 2.01, "resistivity_times_mean_free_path_1e-16_ohm_m2": 14.6, "lowest_plasma_frequency_eV": 2.26, "highest_plasma_frequency_eV": 3.13, "resistivity_times_mean_free_path_along_best_axis_1e-16_ohm_m2": 11.6, "resistivity_times_mean_free_path_along_worst_axis_1e-16_ohm_m2": 19.0, "spin_polarisation_of_current_percent": -18}, "structure": {"cell": {"a": 9.116, "b": 5.633, "c": 9.555}, "sites": [["Pd", "2a", 0, 0, 0], ["Pd", "2a", 0, 0, 0.4961], ["Pd", "4c", 0.2441, 0, 0.6694], ["Pd", "4c", 0.2471, 0, 0.1748], ["Pd", "4d", 0, 0.2489, 0.749], ["Pd", "4e", 0.5, 0.2431, 0.61], ["Pd", "8f", 0.2516, 0.2457, 0.9225], ["Ag", "2b", 0.5, 0, 0.3522], ["Se", "2b", 0.5, 0, 0.899]], "relaxed_in": "r²SCAN", "starting_structure": "a calculated one from the Alexandria database"}, "ground_state": {"method": "r²SCAN", "program": "dft", "energy_above_hull_meV_per_atom": 64, "magnetic_order": "ferromagnetic", "kind_of_order_is_decided_in_this_method": false}, "notes_on_the_results": {"notes": ["The plasma frequency is 3.13 eV along b, 2.99 along c and 2.26 along a, with a root mean square of 2.82.", "The resistivity times λ is 11.6 × 10⁻¹⁶ Ω m² along b, 15.0 along c and 19.0 along a, with a harmonic mean of 14.6.", "The mean plasma frequency is 1.80 eV for the majority spin and 2.17 eV for the minority spin, which add in squares. In these sums the two spins have 0.28 and 0.88 states per eV and atom, with root-mean-square velocities of 2.60 and 1.77 × 10⁵ m/s. With one relaxation time, the current's spin polarisation is 18%, in favour of the minority spin.", "The remaining notes are on the crystal's structure and ground state.", "The magnetic order is undecided, since the lowest states are too close to rank with confidence. DFT often gives a metal weak moments that the real one lacks, so this one's may not be real."]}, "run_times": {"this_property": ["r²SCAN single point with band energies, 26 runs (16 atoms, 960 k-points, spin-polarised): from 1.8 min (bands at 160 k-points) to 6.0 min (bands at 269 k-points) on 16 vCPUs, summing to 1.7 h.", "BoltzTraP2, band interpolation and Boltzmann transport, 5 runs (16 atoms): from 6 s (38 bands, 64 irreducible k-points) to 48 s (39 bands, 2,685 irreducible k-points) on 4 vCPUs, summing to 81 s.", "Together these used 27 vCPU-hours."]}}